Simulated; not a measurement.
{"material": "Pnma Co₂Si(001) on C2/m Hf₂Te(100)", "family": "joints between two conductors", "design": {"substrate": "Hf2Te", "film": "Co2Si", "fit": 1}, "method": "One abrupt interface between two stoichiometric slabs in vacuum, at 0 K, with the film strained to the substrate. Indices are on the axes of each space group's standard setting. Each crystal was relaxed beforehand in r²SCAN+rVV10 in VASP. The learned potential PET-MAD ranked its faces and endings, and with D3 chose the arrangement, and but for magnetic metals and some other magnets set the film's thinning and inner displacements and each slab's far face, which DFT holds as they are. r²SCAN+rVV10 in our DFT code (PAW, 480 eV, dipole correction) relaxed up to 6 Å on each side of the interface, and the same atoms of each slab alone, for up to three pairs of endings. The values are those of the pair with the highest work of separation less the cost of its two cuts, which is the potential's less what the bare slabs gain in DFT.", "check_against_measurements": {"summary": "The works were compared with published values for 30 pairs. The 6 pairs of solid elements, whose values rest on estimated surface energies, were 0.27 J/m² off (root mean square), but the 24 of a metal on a carbide, nitride or boride, mostly measured as liquid drops and then raised by 28% (the median by which the solid metals' calculated surface energies exceed their liquids' measured surface tensions), were 1.3 J/m² too high on average, and their differences hardly beat predicting none (1.15 against 1.26 J/m²). The work functions of 41 faces, nearly all of elements, were 0.31 eV off, and 0.11 eV too low on average. Works between other compounds, and the distance, are unchecked. About a fifth of the library was added after this comparison: most of its magnets, ordered alloys and semimetals, every crystal of over 24 atoms, and those with Pr, Nd or a noble gas.", "properties": {"work of separation": {"bar": "missed, with an error in a change of 1.18 J/m², against a bar of 0.45 and 1.44 for predicting no change", "least_change_taken_as_resolved": "1.45 J/m²"}, "contact potential": {"bar": "missed, with an error in a change of 0.41 eV, against a bar of 0.30 and 0.82 for predicting no change", "least_change_taken_as_resolved": "0.45 eV"}}}, "warnings": ["Co₂Si is taken to have no magnetic order, and so has no spin here, whether or not r²SCAN would give it a moment.", "Nothing tests how far the two crystals would react in time, or whether this interface could be grown. Other faces, endings or oxygen contents can give very different values."], "substrate": {"formula": "Hf2Te", "space_group": "C2/m", "lattice_lengths_A": [15.157, 3.735, 10.036], "face": "(100)", "cells_in_the_ending": 1, "outer_planes_before_relaxing": "Hf₂Te, Te at 0.8 Å, Hf at 2.1 Å, Hf₂ at 2.5 Å", "on_the_relaxed_bare_face": "each element's outermost atom lies at a depth of 0.0 Å for Te and 0.3 Å for Hf", "bare_work_function_eV": 4.08}, "film": {"formula": "Co2Si", "space_group": "Pnma", "lattice_lengths_A": [4.798, 3.659, 6.982], "face": "(001)", "cells_in_the_ending": 1, "outer_planes_before_relaxing": "CoSi, Co at 1.1 Å, Co at 1.5 Å, CoSi at 2.4 Å", "on_the_relaxed_bare_face": "each element's outermost atom lies at a depth of 0.0 Å for Co and 0.2 Å for Si", "note": "The lattice lengths are the unstrained crystal's, and the bare levels the strained film's.", "bare_work_function_eV": 4.83}, "fit": "2 cells of Co₂Si(001) on 1 of Hf₂Te(100), with [010] along [010], in 37.5 Å² and 72 atoms; the film is strained by +4.6% and +2.1% in the plane and −2.0% along its normal", "values": {"work_of_separation_J_per_m2": 3.07, "shortest_distance_across_A": 2.52, "contact_potential_eV": 0.75}, "standard_errors": {}, "definitions": {"work_of_separation_J_per_m2": "The energy to part the interface into two relaxed slabs, with the film still strained.", "shortest_distance_across_A": "The shortest distance between an atom of the substrate and one of the film.", "contact_potential_eV": "The film's work function less the substrate's, on the bare faces that join."}, "search": ["the learned potential PET-MAD, with D3's dispersion, relaxed 32 placings, and has a work of separation of 3.26 J/m² for this one", "Hf₂Te ends, before relaxing and in one cell of its face, in Hf₂Te, Te at 0.8 Å, Hf at 2.1 Å, Hf₂ at 2.5 Å", "Co₂Si ends, before relaxing and in one cell of its face, in CoSi, Co at 1.1 Å, Co at 1.5 Å, CoSi at 2.4 Å"], "other_endings": [], "bonding": "shortest distance across 2.52 Å (Co–Te, the film's atom first); contacts within 1.17 times their covalent radii and 0.7 Å of both atoms' shortest: Co–Te 8.0 per nm² at 2.52–2.57 Å, Co–Hf 18.7 per nm² at 2.58–3.12 Å, Si–Hf 8.0 per nm² at 2.65–2.74 Å", "structure": {"cell_A": [[3.735, 0.0, 0.0], [0.0, 10.036, 0.0], [0.0, 0.0, 40.32]], "symbols": "Te Hf Hf Te Hf Hf Hf Hf Te Hf Hf Te Te Hf Hf Te Hf Hf Hf Hf Te Hf Hf Te Co Si Co Co Si Co Co Si Co Co Si Co Co Si Co Co Si Co Co Si Co Co Si Co Co Si Co Co Si Co Co Si Co Co Si Co Co Si Co Co Si Co Co Si Co Co Si Co", "substrate_atoms": 24, "positions_from_the_learned_potential_A": [[1.87, 2.02, 6.74], [3.73, 4.26, 6.87], [1.87, 6.56, 7.11], [3.73, 8.78, 7.51], [3.73, 1.33, 8.84], [1.87, 3.9, 9.24], [3.73, 6.23, 9.38], [1.87, 8.8, 9.74], [1.87, 1.37, 11.08], [3.73, 3.51, 11.74], [1.87, 5.85, 11.76], [3.73, 8.12, 11.84], [0.0, 2.03, 14.34], [1.87, 4.29, 14.43], [0.0, 6.64, 14.45], [1.87, 8.81, 15.08], [1.87, 1.35, 16.47], [0.01, 3.87, 16.89], [1.87, 6.26, 16.88], [0.0, 8.83, 17.27], [0.0, 1.32, 18.66], [1.87, 3.4, 19.67], [0.0, 5.85, 19.26], [1.87, 8.04, 19.37], [1.87, 9.31, 33.58], [1.87, 6.93, 33.44], [0.0, 0.57, 32.73], [0.0, 8.03, 32.34], [1.87, 9.22, 31.44], [1.87, 6.57, 31.21], [0.0, 9.91, 30.38], [0.0, 7.22, 30.13], [1.87, 8.38, 29.32], [1.87, 5.87, 28.86], [0.0, 9.69, 28.11], [0.0, 7.37, 27.86], [1.87, 9.07, 26.96], [1.87, 6.75, 26.71], [0.0, 0.54, 25.98], [0.0, 8.02, 25.46], [1.87, 9.23, 24.73], [1.87, 6.53, 24.38], [0.0, 9.88, 23.68], [0.0, 7.13, 23.23], [1.87, 8.45, 22.53], [1.87, 5.82, 21.75], [3.73, 9.85, 21.51], [3.73, 7.71, 21.05], [1.87, 4.3, 33.58], [1.87, 1.91, 33.44], [0.0, 5.58, 32.73], [0.0, 3.01, 32.34], [1.87, 4.2, 31.44], [1.87, 1.55, 31.21], [0.0, 4.89, 30.38], [0.0, 2.2, 30.13], [1.87, 3.37, 29.32], [1.87, 0.86, 28.86], [0.0, 4.67, 28.11], [0.0, 2.35, 27.86], [1.87, 4.06, 26.96], [1.87, 1.73, 26.71], [0.0, 5.55, 25.94], [0.0, 3.05, 25.49], [1.87, 4.24, 24.7], [1.87, 1.56, 24.49], [0.0, 4.84, 23.57], [0.0, 2.18, 23.36], [1.87, 3.32, 22.45], [1.87, 0.86, 22.2], [0.0, 4.38, 21.44], [0.0, 2.08, 21.11]], "relaxed_positions_A": [[1.87, 2.02, 6.74], [3.73, 4.26, 6.87], [1.87, 6.56, 7.11], [3.73, 8.78, 7.51], [3.73, 1.33, 8.84], [1.87, 3.9, 9.24], [3.73, 6.23, 9.38], [1.87, 8.8, 9.74], [1.87, 1.37, 11.08], [3.73, 3.51, 11.74], [1.87, 5.85, 11.76], [3.73, 8.12, 11.84], [0.0, 2.03, 14.34], [1.87, 4.29, 14.43], [0.0, 6.64, 14.45], [1.87, 8.8, 15.11], [1.87, 1.33, 16.47], [0.0, 3.87, 16.87], [1.87, 6.25, 16.87], [0.0, 8.86, 17.34], [0.0, 1.39, 18.66], [1.87, 3.41, 19.68], [0.0, 5.84, 19.26], [1.87, 8.01, 19.41], [1.87, 9.28, 33.63], [1.87, 6.89, 33.48], [0.0, 0.53, 32.78], [-0.0, 8.0, 32.39], [1.87, 9.19, 31.49], [1.87, 6.54, 31.25], [0.0, 9.87, 30.43], [0.0, 7.18, 30.17], [1.87, 8.35, 29.37], [1.87, 5.84, 28.91], [0.0, 9.65, 28.16], [0.0, 7.33, 27.91], [1.87, 9.04, 27.0], [1.87, 6.72, 26.76], [0.0, 0.48, 26.02], [0.0, 7.96, 25.51], [1.87, 9.19, 24.77], [1.87, 6.52, 24.42], [0.0, 9.82, 23.73], [0.0, 7.12, 23.26], [1.87, 8.44, 22.55], [1.87, 5.76, 21.74], [3.74, 9.83, 21.54], [3.74, 7.68, 21.07], [1.87, 4.26, 33.63], [1.87, 1.87, 33.48], [0.0, 5.55, 32.78], [-0.0, 2.98, 32.39], [1.87, 4.17, 31.49], [1.87, 1.52, 31.25], [0.0, 4.85, 30.43], [0.0, 2.16, 30.17], [1.87, 3.33, 29.37], [1.87, 0.82, 28.91], [0.0, 4.63, 28.16], [0.0, 2.31, 27.91], [1.87, 4.02, 27.0], [1.87, 1.7, 26.76], [0.0, 5.5, 25.98], [0.0, 3.0, 25.52], [1.87, 4.23, 24.75], [1.87, 1.53, 24.53], [0.0, 4.81, 23.6], [0.0, 2.13, 23.38], [1.87, 3.32, 22.49], [1.87, 0.84, 22.25], [0.0, 4.36, 21.46], [0.0, 2.05, 21.14]], "largest_force_eV_per_A": 0.025}, "notes_on_the_results": {"warnings": ["Co₂Si relaxed to a volume 6% under that of the measured structure from which it started."]}, "run_times": ["structure search with the learned potential PET-MAD and D3 (72 atoms): 161 s on 16 vCPUs (AMD EPYC).", "r²SCAN+rVV10 relaxation of a slab in our DFT code, 3 runs (24 to 72 atoms): 90 to 294 s each on 16 vCPUs (Intel Xeon).", "r²SCAN+rVV10 single point of a slab in our DFT code, 3 runs (24 to 72 atoms): 52 to 403 s each on 16 vCPUs (AMD EPYC, Intel Xeon)."]}